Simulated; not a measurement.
{"formula": "LaHBr2", "space_group": "P6_3/mmc", "property": "quasiparticle band gap", "method": {"name": "G₀W₀ from r²SCAN with the DFT code's correction for the incomplete basis and the self-energy's off-diagonal terms, without phonons or spin–orbit coupling, but for the values that name the coupling", "program": "The DFT code, with the basis correction and the off-diagonal terms from", "known_error": "In our tests on 3 compounds of La or Th, G₀W₀ from r²SCAN with the basis correction and the off-diagonal terms missed 3 measured band gaps by 0.4 eV on average (by 7% in the median) and by 0.6 at worst, and was always too wide. Spin–orbit coupling was included in those tests."}, "notes": ["For the gap with spin–orbit coupling, each band edge is moved as the coupling moves it in r²SCAN.", "Excitons absorb light below this gap: in our calculations on halides by 0.1 eV in a network with a narrow gap, as in PbI₂, and by 0.5 to 2.3 eV where the gap is wide or the complexes are separate, as in NaCl, LiF and Cs₂TiBr₆."], "structure": {"cell": {"a": 4.096, "c": 13.96}, "sites": [["La", "2b", 0, 0, 0.25], ["H", "2c", "1/3", "2/3", 0.25], ["Br", "4f", "1/3", "2/3", 0.6103]], "relaxed_in": "r²SCAN+rVV10", "starting_structure": "a calculated one from the Materials Project"}, "values": {"band_gap_eV": 5.74, "gap_type": "direct", "valence_top_at": "Γ", "conduction_bottom_at": "Γ", "least_direct_gap_eV": 5.74, "numerical_error_eV": 0.26, "quasiparticle_weight_at_valence_top": 0.79, "quasiparticle_weight_at_conduction_bottom": 0.78, "gap_between_the_same_states_in_r²SCAN_eV": 4.21, "gap_between_the_same_states_with_bare_exchange_eV": 13.5, "band_gap_with_spin_orbit_eV": 5.72, "least_direct_gap_with_spin_orbit_eV": 5.72}, "ground_state": {"method": "r²SCAN+rVV10", "program": "dft", "energy_above_hull_meV_per_atom": 0, "band_gap_eV": 4.19, "magnetic_order": "none"}, "notes_on_the_results": {"notes": ["G₀W₀ starts from r²SCAN without rVV10, whose gap on this structure is 4.21 eV.", "On 50 k-points, with the screening and the empty bands cut off at 100 eV, G₀W₀'s gap is an unconverged 6.40 eV between the two states that form the edges with the basis correction, but before the bands mix. Extrapolating the mesh, from 24 and 50 points, changes that by −0.04 eV. The DFT code's own correction for the incomplete basis, taken from two further runs on that finer mesh, one without it and one with it and with the program's own choice of bands and screening cutoff, changes it by −0.26 eV. The self-energy's off-diagonal terms, which let the bands mix, are from one more run on that mesh, with more bands, and change the gap by −0.37 eV. The numerical error is about ±0.26 eV, mostly from the basis. The basis's share of that error isn't measured for this crystal, but is taken as 40% of the correction, and at least 0.25 eV. That of the mixing is taken as 1% of the gap.", "r²SCAN can mix the empty f levels of La with the d levels, which the off-diagonal terms can undo.", "The weights Z, the gaps between the same states and any remark on the bands' order are for the states before they mix.", "The compact f levels of La converge very slowly with the basis in GW, so where they form a band edge, the gap rests on the DFT code's correction for that basis, and may be off by a few tenths of an eV.", "Spin–orbit coupling changes r²SCAN's gap by under 0.02 eV.", "The quasiparticle equation is linearised, but for the off-diagonal terms' effect, which is the difference between its roots with and without them. The weights Z are from the runs without the basis correction.", "The DFT code gives the quasiparticle levels and their correction for the basis, and our own scripts extrapolate them in k-points and interpolate them onto a denser mesh of k-points."]}, "run_times": {"this_property": ["G₀W₀@r²SCAN quasiparticle energies with their ground state, 2 runs (8 atoms, 486 bands, 100 eV screening cutoff): 63 s (24 k-points) and 2.2 min (50 k-points) on 4 vCPUs (Intel Xeon).", "r²SCAN+rVV10 single point with band energies, 2 runs (8 atoms, 72 k-points): 6 s (bands at 7 k-points) and 8 s (bands at 1 k-point) on 4 vCPUs (Intel Xeon).", "G₀W₀@r²SCAN quasiparticle energies without the basis correction, with their ground state (8 atoms, 50 k-points, 486 bands, 100 eV screening cutoff): 96 s on 4 vCPUs (Intel Xeon).", "G₀W₀@r²SCAN quasiparticle energies with the basis correction, with their ground state (8 atoms, 50 k-points, 319 bands, 100 eV screening cutoff): 81 s on 4 vCPUs (Intel Xeon).", "G₀W₀@r²SCAN quasiparticle energies with the basis correction and off-diagonal terms, with their ground state (8 atoms, 50 k-points, 366 bands, 100 eV screening cutoff): 2.6 min on 4 vCPUs (Intel Xeon).", "r²SCAN single point, 2 runs (8 atoms): 8 s (72 k-points) and 9 s (243 k-points) on 4 vCPUs (AMD EPYC).", "r²SCAN single point with band energies, 2 runs (8 atoms, 72 k-points): 7 s (bands at 3 k-points) and 11 s (bands at 46 k-points) on 4 vCPUs (AMD EPYC).", "r²SCAN+SOC single point with band energies (8 atoms, 72 k-points, with a search for the band edges over many further k-points): 10 s on 16 vCPUs (Intel Xeon).", "r²SCAN single point with band energies (8 atoms, 72 k-points, bands at 3 k-points): 6 s on 4 vCPUs (Intel Xeon).", "Together these used 41 vCPU-minutes."]}}